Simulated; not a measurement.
{"formula": "Cs2CeW3O12", "space_group": "R-3m", "property": "relaxed structure and formation energy", "method": {"name": "r²SCAN", "program": "dft", "known_error": "On oxides and halides in our tests, it missed measured formation enthalpies by 0.07 eV per atom and volumes by 1% on average. Its competing phases and elements may have used any of our builds. Put on one zero, their energies agreed within 0.13 meV per atom in nine of ten, but about one magnetic run in fifty ended in another state."}, "notes": ["A learned potential took the relaxation's first steps, and DFT finished it. No distortion of lower symmetry was looked for, except any that an order of spins or orbitals brings, so the crystal may be unstable against one.", "The values with spin–orbit coupling rest on a further run, with no atom moved. All the others leave it out.", "The hull is built from a list of measured and predicted phases of these elements, in the same method. Most of those were relaxed by a learned potential and then loosely by DFT, which in a few left the potential's cell as it was.", "In our tests the cohesive energies of 22 transition metals missed by 0.4 eV per atom on average, and a compound carries its elements' errors in proportion.", "A label such as O1 counts that element's sites, in the structure's order.", "The formation energy is relative to bcc Cs, fcc Ce, bcc W and O₂ molecules.", "Our list of phases has no other structure of this formula, so none was compared.", "The gap in r²SCAN is typically 20 to 30% too narrow, by our tests.", "With spin–orbit coupling a gap in r²SCAN is usually too narrow, so it needn't be nearer the real one than the gap without."], "values": {"formation_energy_eV_per_atom": -2.573, "energy_above_hull_meV_per_atom": 49, "cohesive_energy_eV_per_atom": 6.09, "band_gap_eV": 2.13, "gap_is_direct": true, "least_direct_gap_eV": 2.13, "density_g_per_cm3": 6.39, "volume_Å3_per_atom": 16.58, "magnetic_order": "none", "formation_energy_with_spin_orbit_eV_per_atom": -2.565, "band_gap_with_spin_orbit_eV": 2.01, "least_direct_gap_with_spin_orbit_eV": 2.01, "dimensions_of_bonding": 3, "is_polar": false, "nearest_neighbours_Å": {"W–O": 1.88, "Ce–O": 2.24, "Cs–O": 3.29}, "neighbours": {"Cs": "15 O at 3.29 to 3.72 Å [3 more O at 4.14 Å]", "Ce": "6 O at 2.24 Å [CeO₆ octahedron]", "W": "6 O (2 at 1.88 and 4 at 1.92 Å) [WO₆ octahedron]", "O1": "2 W at 1.92 Å (147° apart) and 2 Cs at 3.39 and 3.69 Å", "O2": "1 W at 1.88 Å, 1 Ce at 2.24 Å and 3 Cs (1 at 3.29 and 2 at 3.72 Å)"}, "shortest_distances_of_other_pairs_Å": {"W–W": 3.68, "Ce–W": 3.82}, "lowest_mixture_of_other_formulas": [{"formula": "Cs6W11O36", "space_group": "R-3c", "share_of_atoms": 0.736, "formation_energy_eV_per_atom": -2.405}, {"formula": "CeO2", "space_group": "Fm-3m", "share_of_atoms": 0.167, "formation_energy_eV_per_atom": -3.718, "structure_is_from": "the Materials Project"}, {"formula": "Cs2WO4", "space_group": "Pnma", "share_of_atoms": 0.097, "formation_energy_eV_per_atom": -2.377, "structure_is_from": "the Materials Project"}], "energy_above_that_mixture_meV_per_atom": 49}, "structure": {"cell": {"a": 7.368, "c": 19.048}, "sites": [["Cs", "6c", 0, 0, 0.38], ["Ce", "3a", 0, 0, 0], ["W", "9d", 0.5, 0, 0.5], ["O", "18h", 0.1221, 0.8779, 0.1788], ["O", "18h", 0.1417, 0.8583, 0.9308]], "relaxed_in": "r²SCAN", "before_relaxation": {"source": "a calculated one from the Alexandria database", "space_group": "R-3m", "cell": {"a": 7.485, "c": 19.319}, "sites": [["Cs", "6c", 0, 0, 0.3771], ["Ce", "3a", 0, 0, 0], ["W", "9d", 0.5, 0, 0.5], ["O", "18h", 0.1229, 0.8771, 0.18], ["O", "18h", 0.1397, 0.8603, 0.931]]}}, "notes_on_the_results": {"notes": ["Through its 6 O, Ce shares corners with 6 W. Through its 6 O, W shares corners with 2 Ce and 4 W (W–O–W 147°). That count leaves out Cs.", "No moments survive from a start with parallel spins.", "The band gap is direct, at the zone-boundary point k = (0, 0, 1.5). Here k is in the reciprocal axes of the conventional cell."]}, "run_times": {"relaxation_and_ground_state": ["The learned potential PET-MAD, first guess at the structure, which DFT may not use (18 atoms): 16 s on 4 vCPUs (AMD EPYC).", "r²SCAN single point, 3 runs (18 atoms): from 5 s (25 k-points) to 18 s (5×5×5 k-mesh) on 4 vCPUs, summing to 33 s.", "r²SCAN relaxation (18 atoms, 3×3×3 k-mesh, 5 steps): 14 s on 4 vCPUs (Intel Xeon).", "r²SCAN single point with band energies, 2 runs (18 atoms, 3×3×3 k-mesh): 5 s (bands at 3 k-points) and 9 s (bands at 33 k-points) on 4 vCPUs (AMD EPYC).", "r²SCAN+SOC single point with band energies, 2 runs (18 atoms, 25 k-points): 9 s (bands at 7 k-points) and 21 s (with a search for the band edges over many further k-points) on 16 vCPUs.", "Together these used 13 vCPU-minutes."]}}